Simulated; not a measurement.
{"material": "amorphous Al₅₃Hf₃₆Si₁₁ oxide", "family": "amorphous high-κ oxides", "design": {"base": "Al", "second": "Hf", "second_percent": 36, "third": "Si", "third_percent": 11, "fourth": null, "fourth_percent": 0, "nitrogen": 0}, "nominal_atomic_percent": {"Al": 19.38, "Hf": 13.16, "O": 63.44, "Si": 4.02}, "method": "One cell of this glass, which learned potentials quenched from the melt and DFT then relaxed. One cell's values scatter about the glass's. Springs kept the hot anions from pairing. So fast a quench leaves more disorder than a real glass has, and the composition may really crystallise or unmix. VASP then calculated the cells in r²SCAN+rVV10 at one k-point, without spin. A cell counts as relaxed if no force is over 0.15 eV/Å. A learned potential proposes how the ions follow a strain or a field, and directions in which it slides are pinned. That can leave one cell's modulus a fifth too high. The moduli are Voigt's averages, an upper bound. Neighbours are counted within 1.32 times the cation's usual distance to its three nearest anions, and their means are over the cations. The mean bond length averages each kind of bond's median. The formation energy is from the elements' crystals and molecules, whose runs had their own cutoff and k-meshes, with no correction. The electrons' responses are plain r²SCAN's. The spectrum is of independent electrons on a finer mesh, with the empty bands raised by HSE06's shift. Tauc's line is fitted where α is 30,000 to 200,000 per cm, and no gap is given where it ends well below the cells' lowest transitions. The index is at 633 nm, from ε∞ in a finite field, with that spectrum's dispersion.", "check_against_measurements": {"summary": "Against measurements on dense films and bulk glasses of oxides and oxynitrides, this method's mean error, and its root-mean-square error in a change, were: density 1% low and 5% (45 cases); Young's modulus 18% low and 21% (29 cases); index 1% high and 3% (34 cases); dielectric constant κ 3% low and 37% (76 cases); Tauc gap 13% low and 23% (31 cases, and 1 with no value). Over amorphous materials of all sorts, they were 1% high and 2% for 50 bond lengths, and 1% high and 13% for 53 coordination numbers. No formation energy or thermal conductivity was compared.", "properties": {"density": {"bar": "met", "least_change_taken_as_resolved": "12%"}, "Young's modulus": {"bar": "missed, with an error in a change of 21% (23% among films), against a bar of 11% and 64% for predicting no change", "least_change_taken_as_resolved": "26%"}, "refractive index": {"bar": "missed, with an error in a change of 4.1% among films, against a bar of 3.5% and 19% for predicting no change", "least_change_taken_as_resolved": "7%"}, "dielectric constant κ": {"bar": "missed, with an error in a change of 37% (45% among films), against a bar of 15% and 90% for predicting no change", "least_change_taken_as_resolved": "57%"}, "Tauc gap": {"bar": "missed, with an error in a change of 23%, against a bar of 9% and 39% for predicting no change", "least_change_taken_as_resolved": "26%"}, "mean bond length": {"bar": "missed, with an error in a change of 2.7% among films, against a bar of 2% and 22% for predicting no change", "least_change_taken_as_resolved": "4%"}, "mean coordination number": {"bar": "missed, with an error in a change of 13% (15% among films), against a bar of 10% and 69% for predicting no change", "least_change_taken_as_resolved": "17%"}}}, "atoms_in_the_cell": {"Al": 20, "Hf": 13, "O": 64, "Si": 4}, "density_g_per_cm3": 5.928, "youngs_modulus_gpa": 166.853, "mean_coordination": 5.405, "mean_bond_length_angstrom": 1.943, "formation_energy_ev_per_atom": -3.385, "static_dielectric_constant": 13.037, "refractive_index": 1.854, "tauc_gap_ev": 6.026, "bulk_modulus_gpa": 129.364, "shear_modulus_gpa": 64.921, "electronic_dielectric_constant": 3.369, "hse06_gap_between_levels_at_gamma_ev": 5.949, "failures": [], "structure_from_the_learned_potential": {"cubic_cell_side_angstrom": 10.404, "positions_angstrom": {"Al": [[8.041, 0.052, 9.863], [0.749, 6.447, 3.697], [9.385, 6.195, 0.829], [5.555, 3.889, 9.985], [10.258, 7.592, 5.971], [8.265, 2.54, 8.161], [6.72, 0.573, 5.446], [2.527, 3.0, 0.843], [6.14, 7.126, 0.085], [8.071, 2.776, 0.953], [8.158, 2.576, 3.943], [6.273, 5.094, 7.697], [7.708, 0.039, 2.615], [0.17, 3.526, 9.899], [3.035, 8.397, 5.521], [5.991, 8.39, 4.491], [7.877, 5.666, 5.136], [3.543, 3.907, 7.136], [2.199, 6.368, 7.121], [2.268, 1.073, 8.943]], "Hf": [[5.326, 1.408, 8.04], [9.195, 5.394, 7.885], [10.379, 0.187, 4.601], [7.563, 8.491, 7.677], [3.032, 4.473, 4.278], [3.339, 7.705, 2.052], [3.11, 8.511, 9.142], [0.023, 8.781, 9.053], [0.221, 3.512, 5.861], [0.389, 9.286, 1.616], [6.514, 5.493, 2.501], [5.088, 0.118, 0.437], [2.967, 1.33, 5.737]], "O": [[9.931, 2.898, 3.795], [10.264, 5.508, 2.277], [3.874, 4.121, 0.265], [2.723, 6.055, 3.101], [8.25, 1.881, 9.828], [7.575, 4.133, 8.429], [1.452, 2.158, 10.032], [6.494, 2.26, 4.593], [6.296, 4.745, 5.872], [7.425, 6.425, 7.068], [3.526, 7.953, 7.196], [1.558, 7.298, 5.554], [8.805, 4.354, 6.085], [7.15, 1.646, 7.122], [4.856, 8.508, 10.341], [3.051, 6.735, 0.142], [5.709, 5.711, 9.399], [4.389, 3.122, 5.674], [3.163, 2.071, 7.768], [0.718, 1.527, 5.885], [4.868, 0.599, 6.211], [9.305, 9.778, 2.916], [3.395, 1.655, 3.82], [5.5, 2.038, 10.037], [3.4, 5.476, 5.993], [0.922, 4.733, 4.275], [9.582, 5.132, 9.833], [7.73, 4.378, 3.731], [3.467, 1.526, 1.248], [5.016, 4.33, 3.559], [6.813, 6.825, 4.133], [1.481, 7.392, 8.518], [9.506, 6.61, 4.746], [1.807, 3.402, 2.415], [4.245, 8.106, 4.271], [3.976, 9.794, 2.228], [5.117, 3.68, 8.09], [1.405, 0.364, 2.73], [6.391, 10.285, 8.937], [10.158, 7.681, 0.409], [1.53, 4.529, 0.101], [1.245, 7.967, 2.897], [2.24, 9.942, 5.272], [9.85, 9.224, 5.772], [1.508, 9.992, 8.447], [6.494, 9.972, 3.775], [7.848, 1.796, 2.369], [0.626, 5.328, 6.999], [6.748, 3.969, 0.979], [2.922, 5.133, 8.367], [9.813, 3.275, 1.215], [7.683, 6.478, 1.208], [2.201, 3.382, 5.937], [8.852, 9.893, 8.289], [9.978, 3.148, 8.138], [6.628, 9.125, 6.032], [7.039, 10.161, 0.992], [7.364, 7.877, 9.483], [5.176, 6.778, 1.72], [2.118, 9.037, 0.527], [9.518, 7.492, 7.628], [3.807, 0.148, 9.204], [9.73, 10.154, 0.139], [8.514, 1.028, 4.875]], "Si": [[0.247, 3.895, 2.65], [5.7, 3.614, 4.892], [3.008, 0.689, 2.59], [2.862, 5.259, 9.981]]}}, "structure_relaxed_by_dft": {"cubic_cell_side_angstrom": 10.383, "positions_angstrom": {"Al": [[8.022, 0.041, 9.832], [0.773, 6.436, 3.694], [9.372, 6.188, 0.83], [5.553, 3.889, 9.965], [10.236, 7.558, 5.966], [8.251, 2.527, 8.14], [6.7, 0.572, 5.441], [2.522, 3.006, 0.838], [6.136, 7.118, 0.098], [8.052, 2.764, 0.952], [8.14, 2.557, 3.942], [6.252, 5.084, 7.681], [7.699, 0.029, 2.605], [0.16, 3.508, 9.884], [3.029, 8.375, 5.488], [5.983, 8.37, 4.474], [7.862, 5.65, 5.128], [3.532, 3.907, 7.112], [2.197, 6.351, 7.096], [2.262, 1.068, 8.93]], "Hf": [[5.309, 1.414, 8.027], [9.169, 5.387, 7.876], [10.373, 0.177, 4.597], [7.535, 8.48, 7.666], [3.018, 4.423, 4.242], [3.334, 7.7, 2.057], [3.115, 8.499, 9.117], [0.024, 8.758, 9.019], [0.213, 3.493, 5.86], [0.398, 9.282, 1.601], [6.505, 5.481, 2.501], [5.081, 0.127, 0.441], [2.956, 1.328, 5.736]], "O": [[9.913, 2.878, 3.799], [10.241, 5.505, 2.275], [3.872, 4.123, 0.265], [2.696, 6.04, 3.1], [8.242, 1.872, 9.808], [7.551, 4.115, 8.418], [1.441, 2.147, 10.02], [6.469, 2.244, 4.573], [6.284, 4.734, 5.861], [7.405, 6.414, 7.06], [3.526, 7.943, 7.161], [1.556, 7.276, 5.527], [8.777, 4.331, 6.085], [7.13, 1.644, 7.101], [4.85, 8.494, 10.332], [3.047, 6.735, 0.139], [5.704, 5.708, 9.385], [4.382, 3.102, 5.674], [3.15, 2.081, 7.765], [0.72, 1.509, 5.896], [4.848, 0.589, 6.201], [9.295, 9.757, 2.915], [3.374, 1.7, 3.818], [5.503, 2.045, 10.018], [3.389, 5.453, 5.972], [0.909, 4.714, 4.266], [9.56, 5.117, 9.818], [7.715, 4.358, 3.727], [3.463, 1.538, 1.242], [5.005, 4.317, 3.544], [6.798, 6.807, 4.129], [1.482, 7.376, 8.486], [9.481, 6.582, 4.743], [1.807, 3.403, 2.413], [4.238, 8.08, 4.238], [3.963, 9.789, 2.24], [5.1, 3.677, 8.077], [1.4, 0.383, 2.724], [6.371, 10.265, 8.918], [10.161, 7.662, 0.405], [1.525, 4.517, 0.091], [1.246, 7.969, 2.899], [2.232, 9.918, 5.223], [9.84, 9.191, 5.767], [1.519, 9.966, 8.423], [6.479, 9.945, 3.759], [7.835, 1.784, 2.365], [0.618, 5.326, 6.976], [6.744, 3.964, 0.98], [2.916, 5.129, 8.345], [9.79, 3.265, 1.223], [7.673, 6.477, 1.213], [2.193, 3.363, 5.915], [8.835, 9.879, 8.256], [9.962, 3.145, 8.123], [6.597, 9.104, 6.017], [7.029, 10.131, 0.985], [7.361, 7.886, 9.486], [5.163, 6.759, 1.726], [2.126, 9.04, 0.517], [9.489, 7.471, 7.618], [3.808, 0.156, 9.183], [9.704, 10.121, 0.128], [8.496, 1.021, 4.88]], "Si": [[0.241, 3.894, 2.659], [5.685, 3.602, 4.881], [3.001, 0.71, 2.593], [2.857, 5.259, 9.96]]}}, "run_times": ["melt and quench on the learned potential PET-MAD-S 1.6 (with VASP's single points, to correct its pressure), 6 runs (96 to 104 atoms): 4,868 to 7,175 s each on 4 vCPUs (AMD EPYC, Intel Xeon).", "r²SCAN+rVV10 relaxation in VASP, 6 runs (96 to 104 atoms): 299 to 1,200 s each on 16 vCPUs (AMD EPYC).", "r²SCAN response to a field in VASP, 4 runs (96 to 104 atoms): 1,121 to 1,854 s each on 16 vCPUs (AMD EPYC).", "r²SCAN+rVV10 force constants in VASP, 4 runs (96 to 104 atoms): 415 to 844 s each on 16 vCPUs (AMD EPYC, Intel Xeon).", "r²SCAN+rVV10 elastic constants in VASP, 6 runs (96 to 104 atoms): 853 to 1,736 s each on 16 vCPUs (AMD EPYC, Intel Xeon).", "HSE06 levels in VASP, 4 runs (96 to 104 atoms): 128 to 243 s each on 16 vCPUs (AMD EPYC, Intel Xeon).", "r²SCAN optical spectrum in VASP, 4 runs (96 to 104 atoms): 355 to 767 s each on 16 vCPUs (AMD EPYC, Intel Xeon)."]}